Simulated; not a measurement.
{"formula": "NbOI3", "space_group": "C2", "property": "phonon spectrum", "method": {"name": "harmonic phonons by finite displacements in r²SCAN+rVV10", "program": "The DFT code for the forces and phonopy 4.13 for the interpolation, with our own scripts for the force constants and sums", "known_error": "In our tests of r²SCAN on insulators without moments, the highest optical frequency at Γ, without any longitudinal shift, was typically 1.3% from the measured one (91 crystals) and the entropy at 298 K 1.2% (62), with nine in ten within about 6 and 4%, but one soft polar mode was 30% too low."}, "notes": ["The force constants are from frozen waves at 6 distinct wavevectors, on a superlattice that is at least 7 Å across.", "The LO–TO splitting is from Born charges and ε∞ found by perturbation theory with r²SCAN.", "The optical frequencies at Γ are without the shift of the longitudinal modes.", "The sums over the modes are given whether or not the crystal survives to each temperature, and leave out anharmonicity and thermal expansion.", "An instability between the calculated wavevectors could be missed, as could a weak one to a uniform strain.", "The Debye temperature is that of a Debye spectrum with the same mean frequency, and can lie far from the usual one, which rests on the sound waves.", "The dispersion's lines are in the reciprocal axes of the conventional cell, and run from Γ up to the wave that doubles the primitive cell. A point with * is interpolated, which is least sure for the lowest branches, and can make a real mode imaginary. At ζ = 0 the longitudinal modes have their shift for that direction. On a superlattice under 10 Å across, a low mode with * can be off by half or more, as one was in our test of HfVGe. Here the interpolation may well make the lowest modes too soft.", "Wavevectors q are in the reciprocal axes of the conventional cell.", "The values leave out spin–orbit coupling."], "caution": "Some of these results are doubtful; see the notes after them.", "values": {"has_imaginary_modes": false, "highest_frequency_cm-1": 855, "optical_frequencies_at_gamma_cm-1": [34, 36, 48, 52, 56, 57, 58, 59, 65, 70, 71, 103, 104, 110, 112, 139, 143, 204, 207, 219, 219, 275, 283, 299, 304, 575, 576], "highest_longitudinal_frequency_at_gamma_cm-1": 727, "frequencies_at_zone_boundary_cm-1": {"q = (0, 0, 1/2)": [14, 16, 25, 30, 31, 52, 54, 55, 56, 56, 58, 60, 67, 71, 103, 104, 110, 112, 139, 146, 209, 214, 219, 222, 284, 291, 300, 304, 576, 577], "q = (1, 0, 1/2)": [20, 23, 33, 41, 41, 46, 46, 53, 54, 55, 58, 62, 65, 70, 103, 104, 113, 114, 137, 143, 198, 216, 217, 231, 270, 285, 297, 318, 575, 576], "q = (1, 0, 0)": [26, 30, 30, 36, 39, 46, 52, 52, 54, 55, 59, 60, 65, 67, 103, 104, 113, 113, 136, 145, 207, 215, 221, 229, 276, 287, 296, 315, 575, 576], "q = (1/2, 1/2, 0)": [40, 42, 44, 57, 62, 71, 76, 77, 78, 80, 81, 86, 87, 91, 113, 113, 126, 126, 194, 201, 211, 223, 265, 267, 276, 276, 307, 310, 844, 854], "q = (1/2, 1/2, 1/2)": [41, 42, 44, 57, 62, 70, 75, 77, 78, 80, 82, 86, 87, 92, 113, 113, 126, 126, 194, 201, 211, 222, 265, 267, 275, 276, 307, 310, 844, 854]}, "dispersion_cm-1": {"(ζ, 0, 0)": {"ζ = 0": [0, 0, 0, 34, 36, 48, 52, 56, 57, 58, 59, 65, 70, 71, 103, 104, 111, 112, 139, 145, 207, 211, 219, 226, 282, 283, 299, 313, 576, 576], "ζ = 1/2*": [17, 18, 29, 35, 36, 48, 53, 55, 56, 57, 58, 63, 63, 73, 103, 104, 112, 113, 137, 145, 206, 216, 219, 227, 279, 287, 297, 313, 576, 576], "ζ = 1": [26, 30, 30, 36, 39, 46, 52, 52, 54, 55, 59, 60, 65, 67, 103, 104, 113, 113, 136, 145, 207, 215, 221, 229, 276, 287, 296, 315, 575, 576]}, "(0, ζ, 0)": {"ζ = 0": [0, 0, 0, 34, 36, 48, 52, 56, 57, 58, 59, 65, 70, 71, 103, 109, 110, 112, 140, 143, 204, 207, 219, 219, 275, 283, 300, 304, 575, 727], "ζ = 1/2*": [40, 43, 45, 57, 63, 70, 77, 77, 77, 79, 82, 86, 87, 91, 113, 114, 126, 127, 194, 201, 210, 223, 265, 267, 275, 276, 307, 310, 844, 854], "ζ = 1": [26, 30, 30, 36, 39, 46, 52, 52, 54, 55, 59, 60, 65, 67, 103, 104, 113, 113, 136, 145, 207, 215, 221, 229, 276, 287, 296, 315, 575, 576]}, "(0, 0, ζ)": {"ζ = 0": [0, 0, 0, 34, 36, 48, 52, 56, 57, 58, 59, 65, 70, 71, 103, 104, 110, 112, 139, 145, 207, 214, 219, 224, 283, 291, 299, 306, 576, 577], "ζ = 1/4*": [8, 11, 19, 30, 34, 50, 53, 56, 57, 58, 59, 61, 69, 71, 103, 104, 110, 112, 139, 146, 208, 214, 219, 223, 283, 291, 300, 306, 576, 577], "ζ = 1/2": [14, 16, 25, 30, 31, 52, 54, 55, 56, 56, 58, 60, 67, 71, 103, 104, 110, 112, 139, 146, 209, 214, 219, 222, 284, 291, 300, 304, 576, 577]}}, "density_of_states": {"bin_width_cm-1": 50, "percent_of_modes": [13, 34, 15, 3, 13, 14, 2, 0, 0, 0, 0, 1, 1, 1, 1, 1, 2, 0]}, "mean_frequency_cm-1": 173, "mean_frequency_by_element_cm-1": {"Nb": 201, "O": 405, "I": 86}, "debye_temperature_of_the_mean_frequency_K": 332, "widest_gap_cm-1": 257, "branch_groups": [{"branches": 14, "range_cm-1": [0, 92], "kinetic_energy_percent": {"I": 90}}, {"branches": 4, "range_cm-1": [103, 129], "kinetic_energy_percent": {"I": 85, "Nb": 13}}, {"branches": 10, "range_cm-1": [136, 318], "kinetic_energy_percent": {"Nb": 41, "O": 40, "I": 20}}, {"branches": 2, "range_cm-1": [575, 855], "kinetic_energy_percent": {"O": 91}}], "zero_point_energy_meV_per_atom": 32.2, "vibrational_free_energy_meV_per_atom": {"50 K": 31, "100 K": 24, "200 K": -2, "298 K": -39, "600 K": -193, "1000 K": -455}, "vibrational_entropy_J_per_K_mol_atoms": {"50 K": 8.1, "100 K": 17.8, "200 K": 31.2, "298 K": 40.0, "600 K": 56.6, "1000 K": 69.1}, "isochoric_heat_capacity_J_per_K_mol_atoms": {"50 K": 11.0, "100 K": 16.9, "200 K": 21.3, "298 K": 22.9, "600 K": 24.3, "1000 K": 24.7}, "isochoric_specific_heat_at_298_K_J_per_g_K": 0.233, "mean_on_site_force_constant_N_per_m": {"Nb": 307, "O": 204, "I": 74}, "rms_displacement_along_one_axis_at_298_K_Å": null, "rms_displacement_along_one_axis_at_0_K_Å": null, "rms_displacement_by_axis_at_298_K_Å": null}, "structure": {"cell": {"a": 14.592, "b": 3.929, "c": 12.611, "beta": 120.01}, "sites": [["Nb", "4c", 0.1238, 0, 0.1963], ["O", "4c", 0.1176, 0.5421, 0.1869], ["I", "4c", 0.1048, 0.0567, 0.9548], ["I", "4c", 0.1082, 0.0491, 0.3974], ["I", "4c", 0.1671, 0.5501, 0.7093]], "relaxed_in": "r²SCAN+rVV10", "starting_structure": "a calculated one from the Materials Project"}, "ground_state": {"method": "r²SCAN+rVV10", "program": "dft", "energy_above_hull_meV_per_atom": 1, "magnetic_order": "none"}, "notes_on_the_results": {"notes": ["No mode is imaginary at the wavevectors that were calculated. Between them the interpolation dips to 3i cm⁻¹ in a few modes, which is probably its own error.", "The zone's boundary is listed only where a wave doubles the cell. The softest mode there has 75% of its kinetic energy on I and 21% on Nb, and moves the atoms mostly along a.", "The displacements are unsettled and may be far off, and the sums at 50 to 200 K are less sure than the rest, since they rest on the longest waves, which the interpolation makes too soft.", "The remaining notes are on the crystal's structure and ground state.", "At its size, the gap in r²SCAN+rVV10 is typically 20 to 40% too narrow, by our tests, and can be under half the real one."]}, "run_times": {"this_property": ["r²SCAN+rVV10 single point, 138 runs: from 17 s (10 atoms, 216 k-points) to 68 s (20 atoms, 108 k-points) on 16 vCPUs, summing to 98 min.", "r²SCAN DFPT permittivity and Born charges with their ground state (10 atoms, 108 k-points, further k-points of its own for the field's response): 50 s on 16 vCPUs (AMD EPYC).", "phonopy, phonon spectrum and thermal properties from given force constants (10 atoms): 4 s on 4 vCPUs (AMD EPYC).", "phonopy, phonon density of states from given force constants (10 atoms): 3 s on 4 vCPUs (AMD EPYC).", "phonopy, phonon dispersion from given force constants (10 atoms): 2 s on 4 vCPUs (AMD EPYC).", "Together these used 26 vCPU-hours."]}}